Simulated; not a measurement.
{"formula": "HfTi3O8", "space_group": "P-1", "property": "core-level shift in X-ray photoemission", "of": {"line": "Ti 2p", "reference": "titanium, in space group 194"}, "method": {"name": "r²SCAN without spin–orbit coupling, with a core electron taken out of one atom in a supercell of 96 atoms, and the valence electrons relaxed (ΔSCF). Our own script subtracts the reference crystal's result", "program": "VASP 6.6.1, with our DFT code and pydefect 0.10.1 for a charged supercell's images", "known_error": "In our tests on 16 lines of oxides with a gap, 11 shifts were 0.4 to 1.5 eV above the measured ones, by 1.1 on average, and the others, which were Ti's and those of the narrow-gap Bi₂O₂Se, were up to 0.8 below them."}, "notes": ["The hole leaves the supercell charged. The screening part includes a correction of +0.34 eV for its periodic images, with the electrons' permittivity of 5.8 to 6.5 that our DFT code gives in r²SCAN.", "Counted from the valence band's top, as the known error's measurements of such crystals are too, a shift tells as much of that top as of the atom's charge. Counted from the Fermi level, as most spectra are, the line would lie higher by up to that top's real distance from the conduction band. The top is r²SCAN's, whose error differs between kinds of state, so a small shift between two crystals with unlike tops may be the functional's.", "The sites of Ti are numbered as the structure lists them, and a value without a site is the mean over its atoms.", "A positive shift is a higher binding energy than the reference's. The initial-state part is from the level's depth in the ground state, and the screening part is positive where the hole is screened less well than in the reference. Satellites, vibrations and surfaces are left out.", "The level's depth is from the crystal's own cell, and the screening part from two runs of the supercell with the same settings, with the hole and without. There the hole's atom is a species of its own, and the others may have softer PAW files.", "The reference was calculated at its measured structure.", "The remaining notes are on the crystal's structure and ground state.", "The gap in r²SCAN is typically 20 to 30% too narrow, by our tests."], "structure": {"cell": {"a": 4.891, "b": 5.16, "c": 9.853, "alpha": 91.16, "beta": 90.99, "gamma": 99.23}, "sites": [["Hf", "2i", 0.2148, 0.2923, 0.228], ["Ti", "2i", 0.2172, 0.2761, 0.7245], ["Ti", "2i", 0.2349, 0.7904, 0.5234], ["Ti", "2i", 0.2372, 0.7901, 0.0265], ["O", "2i", 0.0377, 0.0412, 0.3764], ["O", "2i", 0.0461, 0.0427, 0.8702], ["O", "2i", 0.0598, 0.5562, 0.3781], ["O", "2i", 0.0687, 0.5327, 0.881], ["O", "2i", 0.4231, 0.6312, 0.6524], ["O", "2i", 0.4411, 0.1368, 0.5934], ["O", "2i", 0.4409, 0.6567, 0.1605], ["O", "2i", 0.4441, 0.1448, 0.0863]], "relaxed_in": "r²SCAN", "starting_structure": "an ordered model of a disordered alloy, made by putting other elements into a structure from the Materials Project or the Crystallography Open Database and relaxing it with the learned potential PET-OMat"}, "values": {"binding_energy_from_the_valence_band_top_eV": 455.5, "binding_energy_shift_eV": 1.7, "initial_state_part_eV": 0.14, "screening_part_eV": 1.56, "binding_energy_from_the_valence_band_top_by_site_eV": {"Ti1": 455.64, "Ti2": 455.45, "Ti3": 455.41}, "binding_energy_shift_by_site_eV": {"Ti1": 1.84, "Ti2": 1.65, "Ti3": 1.61}, "initial_state_part_by_site_eV": {"Ti1": 0.35, "Ti2": 0.04, "Ti3": 0.02}, "screening_part_by_site_eV": {"Ti1": 1.49, "Ti2": 1.61, "Ti3": 1.59}, "counted_from": "the valence band's top", "reference_counted_from": "the Fermi level"}, "ground_state": {"method": "r²SCAN", "program": "our DFT code", "energy_above_hull_meV_per_atom": 50, "magnetic_order": "none"}, "run_times": {"this_property": ["Our DFT code, r²SCAN DFPT permittivity and Born charges with their ground state (24 atoms, 80 k-points, further k-points of its own for the field's response): 34 s on 16 vCPUs (AMD EPYC).", "pydefect, image-charge correction: 1 s on 4 vCPUs (Intel Xeon).", "Its runs, timed or not, include those on its reference."]}}